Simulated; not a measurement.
{"film": "amorphous InGaZnO₄", "defect": "one added H", "method": "Plane-wave PAW DFT in VASP 6.6.1, with the potentials In_d, Ga_d_GW, Zn, O and H, at 450 eV, in a periodic amorphous cell of about 72 metal atoms, made self-consistent at the one k-point (¼, ¼, ¼). Each run begins with a rough one in PBEsol, which in a charged cell gives a BRMIX warning, as it starts from neutral atoms. Every run is a single point at a structure that r²SCAN relaxed in our DFT code, in a cell that a learned potential had quenched. A defect's structure is a minimum from a search about one site. It needn't be the lowest there, nor its charge the stable one. The cell has one defect for about 100 O, and a uniform background cancels any charge. Its O are matched to the perfect film's by the least movement, which also names any vacant site, and a distance from the defect is from the nearest of that site and its H. r²SCAN and LAK are meta-GGAs, and HSE06 is a screened hybrid. A shift is a core electron's binding energy, as XPS sees it, less its element's mean in the perfect cell. An initial-state shift has no hole, and is that of the depth of r²SCAN's 1s level, for the metals too. A shift with the hole comes from the cost in total energy of taking an electron from one atom's O 1s, In 3d, Ga 2p or Zn 2p shell and out of the cell, while the valence electrons relax, without spin, and the atoms and the other core electrons are held. That cost less the 1s level's depth is set against its mean over eight O, or two atoms of that metal, drawn at random from the perfect cell, and the difference is added to the initial-state shift. A defect's cell is aligned with the perfect one on the levels of the half of the atoms that lie furthest from the defect. The atoms described are any hydroxyl's O, the nearest metal to any H on metal and, where electrons are trapped, the nearby metal or pair of metals whose spheres gain most s electrons in r²SCAN. Beside an H, those must also match the metals that hold the electrons in our DFT code. If that leaves no O or no metal, the most changed one is added, which is that within 4 Å whose 1s level the defect moves most, up or down. In, Ga and Zn count as bonded to O within 2.65, 2.35 and 2.5 Å, and to H within 2.45, 2.2 and 2.25, and H to O within 1.3.", "film's_making": "The film is modelled by 8 cubic, periodic and stoichiometric cells of 168 atoms, with no surface and no hydrogen of their own. A learned potential cooled each from a melt, at 10 K/ps from 1,900 to 700 K, at no pressure. r²SCAN relaxed the cells to zero pressure, though a cube keeps a shear stress of about 1 GPa, and aged them: it put a vacancy (neutral, and +2) or a proton at each O, or a hydride beside each metal atom, relaxed, undid that and relaxed again, and kept any form that was over 0.04 eV lower with no O–O or metal–metal bond. A wider search can still find lower ones. A sputtered or ALD film isn't made so, and its structure may differ.", "known_errors": "An initial-state shift can have the wrong sign beside a defect: in our first 450 or so defects, r²SCAN's hole added 0.4 to 1.0 eV at a hydroxyl, and took 0.3 to 1.0 eV from a metal with trapped electrons, 0.2 ± 0.1 from a hydride's metal and 0.1 ± 0.2 from an O beside a vacancy. Beside a charged defect that was alone, with no free carriers, the shifts would be roughly 0.2 eV higher for each positive charge and lower for each negative one, which can be 100% of them, and that isn't added. The few drawn atoms leave the zero of the shifts with a hole unsure by about 0.04 eV, or 8% of a shift of 0.5 eV. In five defects' cells, a cutoff of 600 eV or four k-points moved r²SCAN's shifts by at most 0.01 eV, or 2% of their mean size. Between gases, such shifts were within about 5% of those of PySCF with all electrons, though each metal had only two or three gases. No larger cell was tried, and no second code has repeated a film.", "lab_check": "Against hydroxyls' measured O 1s shifts in eight crystalline hydroxides and oxyhydroxides, r²SCAN's were 14% (0.16 eV) off on average, mostly too small, which passes our bar of 25%. LAK's and HSE06's were 12% off. In amorphous InGaZnO₄, ZnGa₂O₄ and ZnAl₂O₄, seven separations of O 1s from a metal's line, less the same in that metal's own oxide, were 92% (0.23 eV) off in r²SCAN, which misses that bar, though the sources themselves scatter by 0.1 to 0.3 eV. The shifts of metal–metal bonds in GaSe and InSe had the right sign and were 33% too small, but are too few for a test. No shift at a vacancy or a hydride was checked.", "series": "XPS shifts: added H atoms in amorphous InGaZnO₄", "cell": {"name": "cell 2, site 148", "atoms_with_no_defect": "In24 Ga24 Zn24 O96", "side_Å": 12.93, "film's_density_g/cm³": 5.84}, "charge": "+1", "hydrogen_is": "a hydroxyl", "atoms_within_4_Å_of_the_defect_or_described_below,_by_their_numbers_in_this_cell,_xyz_in_Å": "H 168: 0.00 0.00 0.00; O 126: 0.73 0.45 -0.48; O 111: -1.53 -0.90 0.57; Ga 38: 0.45 -0.19 -2.36; O 147: -0.01 -1.94 -1.63; In 20: 1.73 1.28 1.40; O 130: 0.88 -0.27 2.52; Ga 39: -2.76 0.51 0.06; Ga 37: -1.56 -2.32 -0.60; O 167: 0.05 2.40 1.56; Zn 50: 0.50 -2.03 2.11; O 92: -2.12 1.84 -0.96; Zn 59: -0.79 2.94 -0.06; Zn 64: 1.84 -2.47 -1.06; O 135: 2.27 -0.79 -2.29; O 153: 0.04 1.48 -3.04; O 78: 1.10 -3.19 0.61; Ga 33: 3.22 0.52 -1.42; O 79: -2.96 1.00 1.81; O 75: 3.46 1.02 0.34; Zn 63: -2.50 -1.01 2.46; In 3: -1.23 1.79 3.07; Zn 71: -1.95 1.91 -2.86", "about_this_form": ["The film doesn't go back once this defect is undone, so its changes include a lasting rearrangement."], "atoms": [{"line": "O 1s of atom 126", "is": "a hydroxyl's O", "neighbours_(and_how_many_O_each_metal_has)": "Ga at 2.00 Å (5 O), In at 2.28 Å (5 O); H at 0.982 Å", "from_the_defect_Å": 0.98, "in_the_perfect_film": "Ga at 1.84 Å (5 O), Zn at 2.05 Å (6 O), In at 2.09 Å (5 O)", "moved_from_there_Å": 1.53, "initial-state_shift_in_r²SCAN_eV": 0.13, "of_which_the_change_from_the_perfect_film_eV": 0.8, "shift_with_the_hole_eV": {"r²SCAN": 0.9, "LAK": 1.07, "HSE06": 0.9}}, {"line": "Ga 2p of atom 33", "is": "the most changed metal within 4 Å", "neighbours": "O at 1.82, 1.84, 1.85 and 1.90 Å; nearest metal Ga at 3.01 Å", "from_the_defect_Å": 3.55, "in_the_perfect_film": "O at 1.84, 1.84, 1.91, 1.95 and 2.11 Å; nearest metal Zn at 2.94 Å", "moved_from_there_Å": 0.2, "initial-state_shift_in_r²SCAN_eV": 0.29, "of_which_the_change_from_the_perfect_film_eV": 0.62, "shift_with_the_hole_eV": {"r²SCAN": 0.29, "LAK": 0.32, "HSE06": 0.29}}], "other_atoms_within_4_Å": {"columns": "the atom (and its neighbours), its distance from the defect in Å, its initial-state shift in r²SCAN, and the change in that from the perfect film, in eV", "rows": ["O 111 (Ga2Zn) 1.86 0.14 0.16", "Ga 38 (5 O, was 4 O) 2.41 0.28 -0.04", "O 147 (Ga3Zn) 2.54 0.25 -0.10", "In 20 (5 O) 2.57 -0.07 0.26", "O 130 (In2Zn, was In3Zn) 2.69 -0.26 0.15", "Ga 39 (4 O) 2.80 -0.22 0.09", "Ga 37 (4 O) 2.86 0.17 -0.07", "O 167 (In2Zn) 2.86 -0.42 0.13", "Zn 50 (4 O) 2.97 0.32 0.08", "O 92 (GaZn2) 2.97 -0.10 0.08", "Zn 59 (4 O) 3.05 -0.45 0.07", "Zn 64 (5 O, was 6 O) 3.25 0.00 0.49", "O 135 (Ga2Zn2) 3.32 0.66 0.72", "O 153 (Ga2Zn) 3.38 -0.08 -0.34", "O 78 (In2Zn2) 3.43 0.42 0.21", "O 79 (InGaZn2) 3.61 -0.12 0.04", "O 75 (In2Ga, was In2GaZn) 3.62 0.27 0.55", "Zn 63 (5 O) 3.65 0.12 0.09", "In 3 (5 O, was 6 O) 3.76 -0.11 0.08", "Zn 71 (4 O) 3.95 0.07 -0.04"]}, "initial-state_shifts_in_r²SCAN_of_the_cell's_95_O_other_than_a_hydroxyl's": {"mean_change_from_the_perfect_film_of_the_10_within_4_Å_eV": 0.16, "greatest_eV": {"here": 0.77, "at_the_same_sites_in_the_perfect_film": 0.64}, "number_over_+0.8_eV": {"here": 0, "at_the_same_sites_in_the_perfect_film": 0}}, "rough_addition_to_the_shifts_beside_the_defect_if_it_were_alone,_with_no_background_or_free_carriers,_as_a_point_charge_in_the_film's_calculated_static_permittivity_eV": 0.2, "mean_seconds_for_one_hole_on_16_vCPUs,_with_the_last_two_starting_from_r²SCAN's_orbitals": {"the start in PBEsol": 245, "r²SCAN": 378, "LAK": 434, "HSE06": 2488}, "run_times": ["r²SCAN ground state, with core levels and field gradients, in VASP, 2 runs (168 to 169 atoms): 575 to 1,333 s each on 16 vCPUs (AMD EPYC, Intel Xeon).", "single points with a core hole in r²SCAN, then LAK, then HSE06, in VASP, 2 runs (169 atoms): 3,226 to 3,869 s each on 16 vCPUs (AMD EPYC, Intel Xeon).", "LAK ground state, with core levels and field gradients, in VASP (169 atoms): 1,084 s on 16 vCPUs (AMD EPYC).", "HSE06 ground state, with core levels and field gradients, in VASP (169 atoms): 2,008 s on 16 vCPUs (Intel Xeon)."]}